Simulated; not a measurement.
{"step": "SiF3* → SiF2* + F*", "face": "PtSi(011)", "about": "Part of a network of reactions for the thermal atomic layer deposition of PtSi on itself. The slab was cut from the crystal at rev-vdW-DF2's lattice (a = 5.657, b = 3.626, c = 5.967 Å), and is 8.2 Å thick, with its lowest 50% of atoms held and Si outermost. In rev-vdW-DF2 it had the lowest surface energy of 37 endings of 9 low-index faces that aren't polar, each in its smallest cell, at chemical potentials midway between those of the film's equilibria with its two neighbouring solids. In rev-vdW-DF2's tests of this slab with Cl, CO and an adatom, a finer k-mesh than the energies' moved an energy of adsorption by up to 0.02 eV (1.4%), and more held layers by 0.11 eV (9.7%), where the percentages are of those energies' mean size.", "method": "Plane-wave PAW DFT in our DFT code. rev-vdW-DF2 made the structures and vibrations, from starts that learned potentials proposed, and r²SCAN+rVV10, optB88-vdW and RPBE are single points on those structures. optB88-vdW is close kin to rev-vdW-DF2, so their agreement shows little, and RPBE has no dispersion, so it binds large fragments too weakly. A star marks what is adsorbed. Each fragment is alone in its cell on a clean face, where a film that grows is crowded and rough. Energies are electronic, with no zero-point energy unless they say so. The slab is Pt48Si48, with its lowest 48 atoms held, in a cell of 1.58 nm² by 25 Å, with a dipole correction. Its k-mesh is 2×2 shifted for structures and 2×2 shifted for energies, which are extrapolated from a Gaussian smearing of 0.2 eV. Each energy had a search for lower electronic states. rev-vdW-DF2's also tested for a magnet, and the other methods have spin only where it found one. Wavenumbers are with the slab held still, so by the reduced mass the stretch of a bond to one of its atoms is too low, by up to about half where that atom is much the lighter. Reactants and products are each at their lowest found, and apart, from runs that aren't among those timed here. Atoms count as bonded within 1.22 times the sum of their covalent radii plus 0.1 Å, and hollows of different stacking aren't told apart.", "search": "The learned potential PET-MAD began 18 scans and 40 guesses with the bonds half made, and refined the lowest, which it also tried at 24 other places. Another learned potential climbed from 32 copies of the lowest tops. DFT tried 4 of the lowest paths, and a lower one may exist. Moves between sites and conformers are taken to be faster than the step. One calculator jumped between all these structures, which is the likely cause of any warning on its trajectory's energy.", "known_errors": ["Against 15 barriers of small molecules on Ru, Rh, Ir and NiAl, derived from measurements (three are those of functionals that match molecular beams, one of them RPBE), the mean absolute error was 0.41 eV (46% of the mean size) in rev-vdW-DF2, 0.50 (55%) in r²SCAN+rVV10, 0.35 (39%) in optB88-vdW and 0.16 (18%) in RPBE. On average rev-vdW-DF2 put the 7 from the gas 0.56 eV (77%) too low, the 5 splittings on the surface 0.29 eV (31%) too low and the 3 recombinations 0.28 eV (22%) too high. In rev-vdW-DF2, 29 differences between them of over 0.2 eV (0.87 on average) were 58% off, and 86% had the right sign. So rev-vdW-DF2 missed our pass mark (0.2 eV and 25%, with differences under 50% off and 85% right in sign). RPBE met it. Trends between faces are barely tested. No measured case had a halogen, a precursor or a large ligand, or was on Mo or a silicide.", "A random 162 steps were searched again on PET-MAD alone, about three times as hard and from another seed. In rev-vdW-DF2 its top was over 0.1 eV lower (about 14% of a typical barrier) in 24, and that much higher in 11. Only 10 of the lower ones were converged saddles that lead to the products, and those were at most 0.5 eV lower.", "As a test of the program alone, VASP made r²SCAN+rVV10 single points on the same structures for 1099 steps of smaller fragments without spin. Its barriers differed from our DFT code's by a mean 0.004 eV (0.6% of their mean size), and by at most 0.03."], "outcome": "The top is a saddle that was converged on DFT's forces, with a negative curvature along its mode. DFT relaxations from its two sides gave the structures before and after it. Those could stop at 0.05 eV/Å, so either may be a shelf and no true minimum.", "top_above_the_reactants_eV": {"rev-vdW-DF2": 0.64, "r²SCAN+rVV10": 0.74, "optB88-vdW": 0.68, "RPBE": 0.92, "range": "0.28 eV, 38% of their mean size (0.10 eV without RPBE)"}, "reaction_energy_eV": {"rev-vdW-DF2": -0.14, "r²SCAN+rVV10": -0.11, "optB88-vdW": -0.09, "RPBE": -0.01, "range": "0.13 eV, of values near zero (0.05 eV without RPBE)", "signs": "too near zero to tell"}, "rates": {"about": "By transition-state theory, at kT/h over the highest in free energy of the top and the two sides, with no tunnelling, diffusion or count of equivalent paths. Where two fragments meet, a constant is per site, and is to be multiplied by both coverages. The adsorbate's atoms vibrate harmonically on a rigid slab, with imaginary modes and those under 50 cm⁻¹ raised to that, which understates the entropy of what is loosely bound.", "°C": [200, 300, 400], "forward": {"rev-vdW-DF2_zero_point_change_to_the_top_eV": -0.04, "rev-vdW-DF2_prefactor_over_the_top_at_300_°C_per_s": "2.6e+12", "log10_rate_constant_per_s": {"rev-vdW-DF2": [6.0, 7.1, 7.9], "r²SCAN+rVV10": [4.9, 6.3, 7.2], "optB88-vdW": [5.6, 6.8, 7.7], "RPBE": [3.0, 4.7, 5.8], "range": [3.0, 2.4, 2.1], "range_without_RPBE": [1.1, 0.8, 0.7]}}, "backward": {"rev-vdW-DF2_zero_point_change_to_the_top_eV": -0.01, "rev-vdW-DF2_prefactor_over_the_top_at_300_°C_per_s": "6.5e+12", "log10_rate_constant_per_s": {"rev-vdW-DF2": [4.7, 6.1, 7.1], "r²SCAN+rVV10": [3.9, 5.5, 6.6], "optB88-vdW": [4.7, 6.2, 7.2], "RPBE": [3.0, 4.8, 6.0], "range": [1.7, 1.4, 1.2], "range_without_RPBE": [0.8, 0.7, 0.6]}}}, "in_rev-vdW-DF2": {"apart": {"SiF3*": "Si to 1 Si", "F*": "F to 1 Si", "SiF2*": "Si to 2 Pt and 1 Si"}, "along_the_path": {"before": {"eV_against_the_top_on_the_structures_mesh": -0.11, "parting_Si2–F3_Å": 1.79, "bonded": "Si to 1 Pt; F to 1 Si"}, "top": {"eV_against_the_top_on_the_structures_mesh": 0.0, "parting_Si2–F3_Å": 2.44, "bonded": "Si to 1 Pt; F to 1 Si"}, "after": {"eV_against_the_top_on_the_structures_mesh": -0.43, "parting_Si2–F3_Å": 3.29, "bonded": "Si to 2 Pt; F to 1 Si"}}, "at_the_top": {"bonds_to_the_slab_Å": {"Si2–Pt(s)": [2.31], "F3–Si(s)": [1.67]}, "own_bonds_Å": {"F1–Si2": 1.59, "Si2–F4": 1.59}, "bader_charge_e": -0.36, "bader_charges_e": {"F1": -0.84, "Si2": 2.19, "F3": -0.86, "F4": -0.85}, "work_function_eV": {"clean": 5.07, "with_it": 5.19}, "d_band_centre_of_the_bonded_atoms_when_clean_eV": -3.52, "largest_move_of_a_slab_atom_Å": 0.28, "wavenumbers_cm-1": "48i 47 74 110 153 174 186 225 363 552 844 891", "structure_Å": "F1 0.00 0.00 2.46; Si2 0.27 1.09 1.32; F3 -2.17 1.16 1.40; F4 0.33 2.46 2.13; Pt(s) 1.27 0.56 -0.69; Si(s) -2.73 1.35 -0.16"}}, "run_times": ["a search for a fragment's poses with the learned potential PET-MAD (100 atoms): 956 s on 16 vCPUs (Intel Xeon).", "a search for a step's saddles with the learned potential PET-MAD (100 atoms): 1,070 s on 16 vCPUs (AMD EPYC).", "rev-vdW-DF2 search for a saddle and its ends in our DFT code, with the learned potential PET-MAD choosing the steps, 2 runs (100 atoms): 780 to 2,546 s each on 16 vCPUs (AMD EPYC, Intel Xeon).", "rev-vdW-DF2 relaxation of a slab in our DFT code (96 atoms): 43 s on 16 vCPUs (AMD EPYC).", "rev-vdW-DF2 single point on a slab in our DFT code, with a search for lower electronic states, 3 runs (96 to 100 atoms): 25 to 295 s each on 16 vCPUs (AMD EPYC).", "r²SCAN+rVV10 single point on a slab in our DFT code, with a search for lower electronic states, 2 runs (96 to 100 atoms): 137 to 581 s each on 16 vCPUs (AMD EPYC, Intel Xeon).", "optB88-vdW single point on a slab in our DFT code, with a search for lower electronic states, 2 runs (96 to 100 atoms): 39 to 42 s each on 16 vCPUs (AMD EPYC).", "RPBE single point on a slab in our DFT code, with a search for lower electronic states, 2 runs (96 to 100 atoms): 25 to 34 s each on 16 vCPUs (AMD EPYC).", "searches for saddles and their ends with a learned potential, and not DFT (100 atoms): 29 s on one shared H100.", "rev-vdW-DF2 force constants of an adsorbate by finite differences in our DFT code (100 atoms): 607 s on 16 vCPUs (Intel Xeon)."]}